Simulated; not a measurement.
{"formula": "RhP2", "space_group": "P2_1/c", "property": "point defect", "of": {"defect": "Rh vacancy"}, "method": {"name": "r²SCAN supercell at one k-point, searched from several starting structures in PBEsol, corrected for its size, and set against HSE06's band edges", "program": "VASP 6.6.1, with our DFT code for the band edges and the permittivity, our DFT code for the search for higher spins, and pydefect 0.10.1 for the correction", "known_error": "This sort of defect wasn't checked systematically, but donors' levels deeper than 0.1 eV were 0.4 eV from measured ones on average, and anion vacancies' 0.6 eV; formation energies were 0.5 eV off for Schottky and Frenkel pairs, nearly all in halides, and a like calculation of neutral oxygen vacancies was 0.8 eV off."}, "notes": ["Charges from +3 to −3 were calculated, in a supercell of 72 atoms whose images lie 10.9 Å apart. There, at one mean-value k-point, away from Γ, VASP relaxed 16 defect structures with PBEsol, and then, with r²SCAN, the best at each charge that the defect held. A relaxation stops, often at its first step in the second functional, once it is predicted to gain under 4 meV more in the first or 8 meV in the second, and that gain is counted. One that runs out of steps may have up to 50 meV left. The size correction (after Kumagai and Oba) uses a static permittivity of 24 to 27 by axis."], "caution": "Some of these results are doubtful; see the notes after them.", "structure": {"cell": {"a": 5.766, "b": 5.81, "c": 5.858, "beta": 112.47}, "sites": [["Rh", "4e", 0.2278, 0.0016, 0.2105], ["P", "4e", 0.1656, 0.1226, 0.813], ["P", "4e", 0.3398, 0.6198, 0.1335]], "relaxed_in": "r²SCAN", "starting_structure": "a calculated one from the Materials Project"}, "values": {"host_band_gap_eV": 0.82, "stable_charges": null, "transition_levels": [{"charges": "0/-1", "above_valence_band_eV": null, "below_conduction_band_eV": null}, {"charges": "-1/-2", "above_valence_band_eV": null, "below_conduction_band_eV": null}], "formation_energy_with_fermi_level_at_valence_band_top_eV": {"0": null, "-1": 5.04, "-2": 5.8, "-3": 7.0}, "formation_energy_with_fermi_level_in_mid_gap_eV": null, "growth_for_these_energies": {"favours_the_defect": "most", "chemical_potentials_from_elements_at_0_K_eV": {"Rh": -1.33}, "in_equilibrium_with": ["solid RhP₃ from the Materials Project"]}, "opposite_growth": {"chemical_potentials_from_elements_at_0_K_eV": {"Rh": -0.95}, "in_equilibrium_with": ["solid Rh₂P from the Materials Project"], "adds_to_formation_energy_eV": 0.38}, "unpaired_electrons": {"0": 1, "-1": null, "-2": 1}}, "ground_state": {"method": "r²SCAN", "program": "our DFT code", "energy_above_hull_meV_per_atom": 0, "magnetic_order": "none"}, "notes_on_the_results": {"notes": ["Aligned by the mean electrostatic potential, HSE06's valence-band top lies 0.26 eV below r²SCAN's, and its conduction-band bottom 0.09 eV above r²SCAN's, whose gap is 0.47 eV with the supercell's settings. Unless it is said below, a deep level stays put while those edges move, so its depth changes by that edge's shift.", "It isn't known whether the defect can turn positive.", "At a charge of 0, with one unpaired electron, its 6 nearest P (at first 2.32 to 2.41 Å away) move by up to 0.1 Å outwards and 0.1 Å inwards, and its nearest Rh (at first 2.83 Å away) moves by under 0.05 Å on average. At a charge of −1, with two unpaired electrons and 46% of the atoms' spin on four P, its 6 nearest P (at first 2.32 to 2.41 Å away) move by up to 0.2 Å inwards, and its nearest Rh (at first 2.83 Å away) moves by under 0.05 Å on average. At a charge of −2, with one unpaired electron and 34% of the atoms' spin on one P, its 6 nearest P (at first 2.32 to 2.41 Å away) move by up to 0.2 Å outwards and 0.2 Å inwards, and its nearest Rh (at first 2.83 Å away) moves by under 0.05 Å on average.", "Where a closed shell's last filled and first empty orbitals lay close in energy and were at least partly localised, our DFT code relaxed it in r²SCAN both without spin and as a triplet. For the charge of −1, where they lay 0.24 eV apart, the triplet was then relaxed in VASP too, and there it lies 0.11 eV lower than the closed shell, and so takes its place. So the spin at −1 is unsure in r²SCAN. No state with opposed spins and no net moment was sought.", "The following capture's numbers are only for information, and aren't settled, since the energy of one of its two charges isn't. At a charge of −1 the defect can capture a hole from the valence-band top, which frees 0.49 eV. The atoms then move, and give 0.07 eV to phonons, so the emission peaks at 0.41 eV. They relax too little within the cell for the phonons' energy to be told from noise, but by a classical estimate the band is 0.15 eV wide at half its height at 300 K. As it came, that energy is 35 meV, for a Huang–Rhys factor of 2.2, which is only for information. The two states' parabolas cross 0.57 eV up, which is the classical barrier to capture without light. Any error in HSE06's gap passes into these energies.", "This method gives each carrier all of its band edge's move from r²SCAN to HSE06, or none of it, though a carrier may really take a part. Carriers in a wide orbital are given all of it, which raises the calculated state by 0.5 eV at a charge of +1 and 0.2 eV at −3, and may be too much. So the energy at a charge of +1 turns on that, and isn't settled. That leaves the list of stable charges unsettled.", "A separate search, for the crystal's neutral vacancies, which our DFT code relaxed from a learned potential's guesses, found this defect lower, with a formation energy at the valence-band top of 3.86 eV at a charge of 0. So which charges are stable isn't settled, nor is any level or energy that this undercuts. The charge +1 would be stable if its energy weren't taken to move with the valence-band top from r²SCAN to HSE06. In our runs HSE06 gave about two thirds of such defects a positive charge, so any level near that band may be wrong, and +1 may be stable.", "These numbers aren't settled, and are only for information. The charges that came out stable are 0, −1 and −2. With the Fermi level at the valence-band top, the formation energy came out at 4.74 eV at a charge of +1 and 4.55 eV at 0. Counted from the valence-band top, the runs put the level (0/−1) at 0.49 eV and the level (−1/−2) at 0.76 eV. In mid-gap the formation energy came out at 4.55 eV.", "At a charge of −3, where it isn't stable, the last carriers may be the band's own, which only so small a cell holds near the defect. Each charge's spin was chosen in PBEsol, unless a triplet was run as above, and at a k-point that splits degenerate levels, so a higher one may be the true one.", "The remaining notes are on the crystal's structure and ground state.", "In r²SCAN, a gap as narrow as this crystal's is often half the real one, or less."]}, "run_times": {"this_property": ["Our DFT code, r²SCAN single point (12 atoms, 48 k-points): 8 s on 4 vCPUs (AMD EPYC).", "Our DFT code, HSE06 single point with band energies (12 atoms, 90 k-points, bands at 7 k-points): 2.0 min on 16 vCPUs (AMD EPYC).", "Our DFT code, r²SCAN single point with band energies (12 atoms, 5×5×5 k-mesh, bands at 4 k-points): 10 s on 4 vCPUs (AMD EPYC).", "Our DFT code, r²SCAN DFPT Γ-point phonons, permittivity and Born charges with their ground state (12 atoms, 128 k-points, 520-point k-mesh for the density and further k-points of its own for the field's response): 2.2 min on 16 vCPUs (AMD EPYC).", "pydefect, finite-size charge corrections, 21 runs: 2 to 4 s each on 4 vCPUs, summing to 51 s.", "Our DFT code, r²SCAN relaxation of a supercell's atoms, to compare its spins, 2 runs (71 atoms, 1 k-point): 3.0 min (11 steps) and 3.1 min (spin-polarised, 6 steps) on 4 vCPUs (Intel Xeon).", "Its runs, timed or not, include those on the perfect crystal, and any on an element, but not those behind its hull of competing phases."]}}